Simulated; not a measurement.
{"series": "S on O's site in different crystals", "what_changes": "the host, in order of its band gap", "about": "These values are gathered from the members' own records, and the series may have further members that aren't given here. A pair of members is compared in the methods that have both. The methods disagree on it if two put it in opposite orders, each by more than any stated margin, and it's otherwise too close to tell if one is within that margin. Signs are counted likewise. A percentage is null where the mean size is within the margin. Agreement between methods doesn't show that they're right.", "quantities": [{"quantity": "the donor level, at which it stops being positive, in eV below the conduction-band bottom", "methods_and_checks": ["Each member is one guest atom in a supercell at one k-point, corrected for the cell's size, and usually by a larger cell in r²SCAN, which in narrow gaps has four. With VASP its structures were searched for in PBEsol and relaxed in r²SCAN, with rVV10 where that is named. The hybrids HSE06 and DD-RSH-CAM, in our DFT code, start mainly from those and from each other's, and r²SCAN's levels are set against HSE06's band edges, so the three aren't independent. Spin–orbit coupling is left out. Where an element has several sites, members may be on different ones. A value that isn't settled is left out, and the members' own records have further doubts. On 104 measured levels r²SCAN was 14% of the gap off on average, which passed our mark. It missed on 3d metals on a site and in Ge. On 105 measured levels HSE06 was 13% of the gap off on average, which passed our mark. It missed on 3d metals on a site, on interstitials and in Ge. On 98 measured levels DD-RSH-CAM was 16% of the gap off on average, which passed our mark. It missed on 3d metals on a site, on interstitials, in Ge, on single acceptors, on interstitial hydrogen and on 3d metals. The tests of the method as it's run here weren't blind: the calculation, and our rules for which values count, were refined after results on those cases had been seen, though nothing was fitted to them. In earlier blind tests against measurement, all three passed our mark on hydrogen and missed it on single donors, and r²SCAN passed it on 3d metals and missed it on single acceptors. A level in the gap is never negative, so the tally of signs says nothing here."], "members": [{"member": "SnO (P4/nmm)", "note": "None was found in each method."}, {"member": "NbO2 (I4_1/a)", "note": "None is counted, though there may be one, in r²SCAN. It isn't settled in HSE06 and DD-RSH-CAM. The host is probably unstable at 0 K."}, {"member": "Cu2O (Pn-3m)", "note": "None was found in each method."}, {"member": "In2O3 (Ia-3)", "note": "It is (+2/0) in each method.", "r²SCAN": 1.11, "HSE06": 1.06, "DD-RSH-CAM": 1.3}, {"member": "SnO2 (P4_2/mnm)", "note": "It is (+4/0) in each method. It was also given starting structures that our other runs suggested, which other members may have lacked.", "r²SCAN": 1.52, "HSE06": 1.46, "DD-RSH-CAM": 1.73}, {"member": "ZnInGaO4 (R3m)", "note": "It is (+6/0) in each method.", "r²SCAN": 2.02, "HSE06": 1.92, "DD-RSH-CAM": 2.23}, {"member": "PbTiO3 (P4mm)", "note": "It is (+6/0) in each method.", "r²SCAN": 2.58, "HSE06": 2.57, "DD-RSH-CAM": 3.01}, {"member": "WO3 (P2_1/c)", "note": "It is (+4/0) in r²SCAN. It isn't settled in HSE06 and DD-RSH-CAM.", "r²SCAN": 0.88}, {"member": "TiO2 (P4_2/mnm)", "note": "It is (+6/0) in r²SCAN. It isn't settled in HSE06 and DD-RSH-CAM.", "r²SCAN": 1.23}, {"member": "BaTiO3 (P4mm)", "note": "It is (+2/0) in each method. The host is probably unstable at 0 K.", "r²SCAN": 2.04, "HSE06": 1.98, "DD-RSH-CAM": 2.41}, {"member": "SrTiO3 (Pm-3m)", "note": "It is (+4/0) in each method. The host is probably unstable at 0 K.", "r²SCAN": 1.85, "HSE06": 1.7, "DD-RSH-CAM": 2.15}, {"member": "GeO2 (P4_2/mnm)", "r²SCAN": 2.28, "HSE06": 2.48, "DD-RSH-CAM": 2.94}, {"member": "TiO2 (I4_1/amd)", "note": "It is (+6/0) in r²SCAN and DD-RSH-CAM. It isn't settled in HSE06.", "r²SCAN": 1.35, "DD-RSH-CAM": 1.58}, {"member": "MgZnO2 (Pmc2_1)", "note": "It is (+2/0) in HSE06 and DD-RSH-CAM.", "r²SCAN": 2.99, "HSE06": 3.17, "DD-RSH-CAM": 3.78}, {"member": "BaTiO3 (R3m)", "note": "It is (+2/0) in each method.", "r²SCAN": 2.56, "HSE06": 2.56, "DD-RSH-CAM": 3.02}, {"member": "Pb2ZrTiO6 (R3m)", "note": "It is (+6/0) in each method.", "r²SCAN": 2.63, "HSE06": 2.63, "DD-RSH-CAM": 2.82}, {"member": "Ga2O3 (C2/m)", "note": "It is (+2/0) in each method.", "r²SCAN": 2.73, "HSE06": 2.65, "DD-RSH-CAM": 3.13}, {"member": "Nb2O5 (C2/c)", "note": "It is (+4/0) in each method.", "r²SCAN": 1.52, "HSE06": 1.37, "DD-RSH-CAM": 1.47}, {"member": "PbZrO3 (Pbam)", "note": "It is (+6/0) in r²SCAN and HSE06. It isn't settled in DD-RSH-CAM. The host is probably unstable at 0 K.", "r²SCAN": 2.82, "HSE06": 2.81}, {"member": "TeO2 (P4_12_12)", "note": "It is (+4/0) in each method.", "r²SCAN": 2.73, "HSE06": 2.8, "DD-RSH-CAM": 3.23}, {"member": "Ga2O3 (R-3c)", "note": "It is (+4/0) in each method.", "r²SCAN": 2.78, "HSE06": 2.7, "DD-RSH-CAM": 3.02}, {"member": "Ta2O5 (C2/c)", "note": "It is (+6/0) in r²SCAN and HSE06. It isn't settled in DD-RSH-CAM.", "r²SCAN": 2.66, "HSE06": 2.55}, {"member": "La2O3 (Ia-3)", "note": "It is (+2/0) in each method.", "r²SCAN": 3.22, "HSE06": 3.16, "DD-RSH-CAM": 3.49}, {"member": "LiNbO3 (R3c)", "note": "It is (+2/0) in each method.", "r²SCAN": 2.38, "HSE06": 2.33, "DD-RSH-CAM": 2.67}, {"member": "ZrO2 (P2_1/c)", "note": "It is (+2/0) in each method. It was also given starting structures that our other runs suggested, which other members may have lacked.", "r²SCAN": 3.17, "HSE06": 3.11, "DD-RSH-CAM": 3.46}, {"member": "HfZrO4 (Cmmm)", "note": "It is (+4/0) in each method.", "r²SCAN": 3.43, "HSE06": 3.35, "DD-RSH-CAM": 3.74}, {"member": "La2O3 (P-3m1)", "note": "None is counted, though there may be one, in r²SCAN. It isn't settled in HSE06 and DD-RSH-CAM."}, {"member": "HfZrO4 (P-1)", "note": "It is (+2/0) in each method. It was also given starting structures that our other runs suggested, which other members may have lacked.", "r²SCAN": 3.4, "HSE06": 3.34, "DD-RSH-CAM": 3.71}, {"member": "LiTaO3 (R3c)", "note": "It is (+2/0) in each method. It was also given starting structures that our other runs suggested, which other members may have lacked.", "r²SCAN": 2.85, "HSE06": 2.72, "DD-RSH-CAM": 3.05}, {"member": "LaAlO3 (R-3c)", "note": "It is (+2/0) in r²SCAN and HSE06. It isn't settled in DD-RSH-CAM.", "r²SCAN": 4.06, "HSE06": 4.16}, {"member": "ZrO2 (Pca2_1)", "note": "It is (+2/0) in each method.", "r²SCAN": 3.63, "HSE06": 3.52, "DD-RSH-CAM": 3.81}, {"member": "Sc2O3 (Ia-3)", "note": "It is (+2/0) in each method.", "r²SCAN": 3.8, "HSE06": 3.68, "DD-RSH-CAM": 4.43}, {"member": "Dy2O3 (Ia-3)", "note": "It is (+2/0) in each method.", "r²SCAN": 3.77, "HSE06": 3.76, "DD-RSH-CAM": 4.08}, {"member": "HfZrO4 (P2_1)", "note": "It is (+2/0) in each method.", "r²SCAN": 3.87, "HSE06": 3.78, "DD-RSH-CAM": 4.09}, {"member": "HfO2 (P2_1/c)", "note": "It is (+2/0) in each method. It was also given starting structures that our other runs suggested, which other members may have lacked.", "r²SCAN": 3.76, "HSE06": 3.69, "DD-RSH-CAM": 4.08}, {"member": "ZrO2 (P4_2/nmc)", "note": "It is (+2/0) in each method.", "r²SCAN": 3.16, "HSE06": 3.1, "DD-RSH-CAM": 3.45}, {"member": "Y2O3 (Ia-3)", "note": "It is (+2/0) in each method.", "r²SCAN": 3.98, "HSE06": 3.92, "DD-RSH-CAM": 4.3}, {"member": "HfO2 (Pca2_1)", "note": "It is (+2/0) in each method.", "r²SCAN": 4.24, "HSE06": 4.18, "DD-RSH-CAM": 4.53}, {"member": "Y3Al5O12 (Ia-3d)", "note": "It is (+2/0) in each method.", "r²SCAN": 4.37, "HSE06": 4.36, "DD-RSH-CAM": 4.99}, {"member": "ZrSiO4 (I4_1/amd)", "note": "It is (+2/0) in each method.", "r²SCAN": 4.75, "HSE06": 4.68, "DD-RSH-CAM": 5.25}, {"member": "YOF (R-3m)", "note": "It is (+2/0) in each method.", "r²SCAN": 4.78, "HSE06": 4.63, "DD-RSH-CAM": 5.28}, {"member": "Si2ON2 (Cmc2_1)", "note": "It rests on a trapped carrier's orbital in r²SCAN.", "r²SCAN": 5.8, "HSE06": 6.35, "DD-RSH-CAM": 6.96}, {"member": "MgO (Fm-3m)", "note": "It is (+4/0) in DD-RSH-CAM. It isn't settled in r²SCAN. It was also given starting structures that our other runs suggested, which other members may have lacked.", "HSE06": 5.91, "DD-RSH-CAM": 6.62}, {"member": "HfSiO4 (I4_1/amd)", "note": "It is (+2/0) in HSE06 and DD-RSH-CAM.", "r²SCAN": 5.57, "HSE06": 5.47, "DD-RSH-CAM": 6.09}, {"member": "MgAl2O4 (Fd-3m)", "note": "It isn't settled in HSE06 and DD-RSH-CAM.", "r²SCAN": 5.44}, {"member": "SiO2 (P3_221)", "note": "It was also given starting structures that our other runs suggested, which other members may have lacked.", "r²SCAN": 6.12, "HSE06": 6.28, "DD-RSH-CAM": 7.46}, {"member": "Al2O3 (R-3c)", "note": "It is (+4/0) in each method.", "r²SCAN": 6.08, "HSE06": 6.08, "DD-RSH-CAM": 6.64}, {"member": "BeO (P6_3mc)", "note": "It is (+2/0) in DD-RSH-CAM. It was also given starting structures that our other runs suggested, which other members may have lacked.", "r²SCAN": 7.77, "HSE06": 8.03, "DD-RSH-CAM": 8.73}], "agreement": {"margin": 0.05, "all methods": {"on_each_member's_sign": {"agree": 41, "disagree": 0}, "on_each_pair's_order": {"agree": 765, "disagree": 16, "too_close_to_tell": 32}}, "HSE06 against r²SCAN": {"on_each_member's_sign": {"agree": 39, "disagree": 0}, "on_each_pair's_order": {"agree": 709, "disagree": 6, "too_close_to_tell": 26}, "mean_difference": -0.0177, "mean_absolute_difference_as_percent_of_the_mean_size": 2.8, "mean_absolute_difference_in_changes_between_members_as_percent_of_their_mean_size": 8.0}, "DD-RSH-CAM against r²SCAN": {"on_each_member's_sign": {"agree": 37, "disagree": 0}, "on_each_pair's_order": {"agree": 628, "disagree": 13, "too_close_to_tell": 25}, "mean_difference": 0.419, "mean_absolute_difference_as_percent_of_the_mean_size": 12.3, "mean_absolute_difference_in_changes_between_members_as_percent_of_their_mean_size": 17.2}}}, {"quantity": "the acceptor level, at which it turns negative, in eV above the valence-band top", "methods_and_checks": ["Each member is one guest atom in a supercell at one k-point, corrected for the cell's size, and usually by a larger cell in r²SCAN, which in narrow gaps has four. With VASP its structures were searched for in PBEsol and relaxed in r²SCAN, with rVV10 where that is named. The hybrids HSE06 and DD-RSH-CAM, in our DFT code, start mainly from those and from each other's, and r²SCAN's levels are set against HSE06's band edges, so the three aren't independent. Spin–orbit coupling is left out. Where an element has several sites, members may be on different ones. A value that isn't settled is left out, and the members' own records have further doubts. On 104 measured levels r²SCAN was 14% of the gap off on average, which passed our mark. It missed on 3d metals on a site and in Ge. On 105 measured levels HSE06 was 13% of the gap off on average, which passed our mark. It missed on 3d metals on a site, on interstitials and in Ge. On 98 measured levels DD-RSH-CAM was 16% of the gap off on average, which passed our mark. It missed on 3d metals on a site, on interstitials, in Ge, on single acceptors, on interstitial hydrogen and on 3d metals. The tests of the method as it's run here weren't blind: the calculation, and our rules for which values count, were refined after results on those cases had been seen, though nothing was fitted to them. In earlier blind tests against measurement, all three passed our mark on hydrogen and missed it on single donors, and r²SCAN passed it on 3d metals and missed it on single acceptors. A level in the gap is never negative, so the tally of signs says nothing here."], "members": [{"member": "SnO (P4/nmm)", "note": "None was found in each method."}, {"member": "NbO2 (I4_1/a)", "note": "None is counted, though there may be one, in r²SCAN. It isn't settled in HSE06 and DD-RSH-CAM. The host is probably unstable at 0 K."}, {"member": "Cu2O (Pn-3m)", "note": "None was found in each method."}, {"member": "In2O3 (Ia-3)", "note": "None is counted, though there may be one, in each method."}, {"member": "SnO2 (P4_2/mnm)", "note": "None is counted, though there may be one, in each method. It was also given starting structures that our other runs suggested, which other members may have lacked."}, {"member": "ZnInGaO4 (R3m)", "note": "None is counted, though there may be one, in each method."}, {"member": "PbTiO3 (P4mm)", "note": "None is counted, though there may be one, in each method."}, {"member": "WO3 (P2_1/c)", "note": "None is counted, though there may be one, in r²SCAN. It isn't settled in HSE06 and DD-RSH-CAM."}, {"member": "TiO2 (P4_2/mnm)", "note": "None is counted, though there may be one, in r²SCAN. It isn't settled in HSE06 and DD-RSH-CAM."}, {"member": "BaTiO3 (P4mm)", "note": "None was found in r²SCAN. It isn't settled in HSE06 and DD-RSH-CAM. The host is probably unstable at 0 K."}, {"member": "SrTiO3 (Pm-3m)", "note": "None is counted, though there may be one, in each method. The host is probably unstable at 0 K."}, {"member": "GeO2 (P4_2/mnm)", "note": "None was found in each method."}, {"member": "TiO2 (I4_1/amd)", "note": "None is counted, though there may be one, in r²SCAN and DD-RSH-CAM. It isn't settled in HSE06."}, {"member": "MgZnO2 (Pmc2_1)", "note": "None was found in HSE06. None is counted, though there may be one, in r²SCAN and DD-RSH-CAM."}, {"member": "BaTiO3 (R3m)", "note": "None is counted, though there may be one, in each method."}, {"member": "Pb2ZrTiO6 (R3m)", "note": "None is counted, though there may be one, in each method."}, {"member": "Ga2O3 (C2/m)", "note": "None is counted, though there may be one, in each method."}, {"member": "Nb2O5 (C2/c)", "note": "None is counted, though there may be one, in each method."}, {"member": "PbZrO3 (Pbam)", "note": "It is (0/−2) in r²SCAN and HSE06. It isn't settled in DD-RSH-CAM. The host is probably unstable at 0 K.", "r²SCAN": 3.72, "HSE06": 3.75}, {"member": "TeO2 (P4_12_12)", "note": "It is (0/−2) in each method.", "r²SCAN": 3.31, "HSE06": 3.25, "DD-RSH-CAM": 3.69}, {"member": "Ga2O3 (R-3c)", "note": "None is counted, though there may be one, in each method."}, {"member": "Ta2O5 (C2/c)", "note": "None is counted, though there may be one, in r²SCAN. It isn't settled in DD-RSH-CAM.", "HSE06": 4.59}, {"member": "La2O3 (Ia-3)", "r²SCAN": 4.45, "HSE06": 4.55, "DD-RSH-CAM": 5.43}, {"member": "LiNbO3 (R3c)", "note": "None is counted, though there may be one, in each method."}, {"member": "ZrO2 (P2_1/c)", "note": "It is (0/−2) in r²SCAN. It was also given starting structures that our other runs suggested, which other members may have lacked.", "r²SCAN": 5.16, "HSE06": 5.1, "DD-RSH-CAM": 5.81}, {"member": "HfZrO4 (Cmmm)", "note": "None is counted, though there may be one, in each method."}, {"member": "La2O3 (P-3m1)", "note": "None is counted, though there may be one, in r²SCAN. It isn't settled in HSE06 and DD-RSH-CAM."}, {"member": "HfZrO4 (P-1)", "note": "None is counted, though there may be one, in r²SCAN. It isn't settled in HSE06 and DD-RSH-CAM. It was also given starting structures that our other runs suggested, which other members may have lacked."}, {"member": "LiTaO3 (R3c)", "note": "None is counted, though there may be one, in r²SCAN and HSE06. It isn't settled in DD-RSH-CAM. It was also given starting structures that our other runs suggested, which other members may have lacked."}, {"member": "LaAlO3 (R-3c)", "note": "None is counted, though there may be one, in r²SCAN and HSE06. It isn't settled in DD-RSH-CAM."}, {"member": "ZrO2 (Pca2_1)", "note": "None is counted, though there may be one, in r²SCAN. It isn't settled in HSE06.", "DD-RSH-CAM": 5.74}, {"member": "Sc2O3 (Ia-3)", "note": "None is counted, though there may be one, in each method."}, {"member": "Dy2O3 (Ia-3)", "r²SCAN": 5.19, "HSE06": 5.18, "DD-RSH-CAM": 6.11}, {"member": "HfZrO4 (P2_1)", "note": "None is counted, though there may be one, in r²SCAN.", "HSE06": 5.35, "DD-RSH-CAM": 6.03}, {"member": "HfO2 (P2_1/c)", "note": "It is (0/−2) in r²SCAN. It was also given starting structures that our other runs suggested, which other members may have lacked.", "r²SCAN": 5.51, "HSE06": 5.58, "DD-RSH-CAM": 6.35}, {"member": "ZrO2 (P4_2/nmc)", "note": "None is counted, though there may be one, in each method."}, {"member": "Y2O3 (Ia-3)", "note": "None is counted, though there may be one, in r²SCAN. It isn't settled in HSE06 and DD-RSH-CAM."}, {"member": "HfO2 (Pca2_1)", "note": "None is counted, though there may be one, in r²SCAN. It isn't settled in HSE06 and DD-RSH-CAM."}, {"member": "Y3Al5O12 (Ia-3d)", "note": "None is counted, though there may be one, in each method."}, {"member": "ZrSiO4 (I4_1/amd)", "note": "None is counted, though there may be one, in r²SCAN. It isn't settled in HSE06 and DD-RSH-CAM."}, {"member": "YOF (R-3m)", "r²SCAN": 6.0, "HSE06": 6.05, "DD-RSH-CAM": 7.32}, {"member": "Si2ON2 (Cmc2_1)", "note": "It is (0/−2) in each method.", "r²SCAN": 5.98, "HSE06": 5.93, "DD-RSH-CAM": 7.17}, {"member": "MgO (Fm-3m)", "note": "None is counted, though there may be one, in HSE06 and DD-RSH-CAM. It isn't settled in r²SCAN. It was also given starting structures that our other runs suggested, which other members may have lacked."}, {"member": "HfSiO4 (I4_1/amd)", "note": "It is (0/−2) in each method.", "r²SCAN": 6.05, "HSE06": 6.12, "DD-RSH-CAM": 7.32}, {"member": "SiO2 (P3_221)", "note": "It is (0/−2) in each method. It was also given starting structures that our other runs suggested, which other members may have lacked.", "r²SCAN": 7.68, "HSE06": 7.66, "DD-RSH-CAM": 10.07}, {"member": "Al2O3 (R-3c)", "note": "None was found in HSE06. None is counted, though there may be one, in r²SCAN and DD-RSH-CAM."}, {"member": "BeO (P6_3mc)", "note": "It is (0/−2) in each method. It was also given starting structures that our other runs suggested, which other members may have lacked.", "r²SCAN": 9.11, "HSE06": 8.93, "DD-RSH-CAM": 10.43}], "agreement": {"margin": 0.05, "all methods": {"on_each_member's_sign": {"agree": 12, "disagree": 0}, "on_each_pair's_order": {"agree": 61, "disagree": 1, "too_close_to_tell": 3}}, "DD-RSH-CAM against HSE06": {"on_each_member's_sign": {"agree": 11, "disagree": 0}, "on_each_pair's_order": {"agree": 53, "disagree": 1, "too_close_to_tell": 1}, "mean_difference": 1.09, "mean_absolute_difference_as_percent_of_the_mean_size": 18.9, "mean_absolute_difference_in_changes_between_members_as_percent_of_their_mean_size": 34.8}, "r²SCAN against HSE06": {"on_each_member's_sign": {"agree": 11, "disagree": 0}, "on_each_pair's_order": {"agree": 52, "disagree": 0, "too_close_to_tell": 3}, "mean_difference": 0.00545, "mean_absolute_difference_as_percent_of_the_mean_size": 1.1, "mean_absolute_difference_in_changes_between_members_as_percent_of_their_mean_size": 5.0}}}, {"quantity": "formation energy from the elements at 0 K, with the Fermi level in mid-gap, in eV", "methods_and_checks": ["The guest comes from its element at 0 K, and any atom that it replaces returns to its own, so no compound limits their chemical potentials. The Fermi level is in the middle of HSE06's gap, and each method has its own lowest charge there. The elements have r²SCAN's structures and magnetic orders in each method, but for weak moments and moves worth under 0.05 eV, and any change that r²SCAN found in a larger supercell is added in each. Unless it's noted otherwise, the r²SCAN and rev-vdW-DF2 values are VASP's, shifted by our DFT code's difference from it on single points in r²SCAN. The HSE06 value comes from the same code and supercells as its levels, with no dispersion forces. The rev-vdW-DF2 value comes from single points in VASP on r²SCAN's structures and spins, at each charge within 0.5 eV of the lowest in r²SCAN. HSE06's and rev-vdW-DF2's formation energies haven't been checked against measurements."], "members": [{"member": "SnO (P4/nmm)", "r²SCAN+rVV10": 3.42, "HSE06": 3.21, "rev-vdW-DF2": 3.47}, {"member": "Cu2O (Pn-3m)", "r²SCAN": 1.29, "HSE06": 1.16, "rev-vdW-DF2": 1.53}, {"member": "In2O3 (Ia-3)", "note": "The shift of VASP's values is 0.20 eV downwards.", "r²SCAN": 2.94, "HSE06": 2.62, "rev-vdW-DF2": 2.89}, {"member": "SnO2 (P4_2/mnm)", "note": "It was also given starting structures that our other runs suggested, which other members may have lacked.", "r²SCAN": 4.44, "HSE06": 4.18, "rev-vdW-DF2": 4.41}, {"member": "ZnInGaO4 (R3m)", "r²SCAN": 2.64, "HSE06": 2.58, "rev-vdW-DF2": 2.79}, {"member": "PbTiO3 (P4mm)", "r²SCAN": 3.18, "HSE06": 3.06, "rev-vdW-DF2": 3.13}, {"member": "BaTiO3 (P4mm)", "note": "The shift of VASP's values is 0.21 eV downwards. The host is probably unstable at 0 K.", "r²SCAN": 4.3, "rev-vdW-DF2": 4.22}, {"member": "SrTiO3 (Pm-3m)", "note": "The host is probably unstable at 0 K.", "r²SCAN": 4.59, "HSE06": 4.31, "rev-vdW-DF2": 4.49}, {"member": "GeO2 (P4_2/mnm)", "note": "The shift of VASP's values is 0.32 eV downwards.", "r²SCAN": 5.74, "HSE06": 5.5, "rev-vdW-DF2": 5.78}, {"member": "MgZnO2 (Pmc2_1)", "r²SCAN": 2.71, "HSE06": 2.66, "rev-vdW-DF2": 2.92}, {"member": "BaTiO3 (R3m)", "note": "The shift of VASP's values is 0.24 eV downwards.", "r²SCAN": 4.26, "HSE06": 4.01, "rev-vdW-DF2": 4.17}, {"member": "Pb2ZrTiO6 (R3m)", "r²SCAN": 3.47, "HSE06": 3.21, "rev-vdW-DF2": 3.4}, {"member": "Ga2O3 (C2/m)", "r²SCAN": 3.35, "HSE06": 3.2, "rev-vdW-DF2": 3.38}, {"member": "PbZrO3 (Pbam)", "note": "The host is probably unstable at 0 K.", "r²SCAN": 3.22, "HSE06": 3.03, "rev-vdW-DF2": 3.18}, {"member": "TeO2 (P4_12_12)", "r²SCAN": 2.74, "HSE06": 2.66, "rev-vdW-DF2": 2.6}, {"member": "Ga2O3 (R-3c)", "r²SCAN": 4.69, "HSE06": 4.48, "rev-vdW-DF2": 4.7}, {"member": "Ta2O5 (C2/c)", "r²SCAN": 4.13, "HSE06": 4.05, "rev-vdW-DF2": 4.05}, {"member": "La2O3 (Ia-3)", "r²SCAN": 3.02, "HSE06": 2.85, "rev-vdW-DF2": 3.09}, {"member": "LiNbO3 (R3c)", "r²SCAN": 4.06, "rev-vdW-DF2": 4.04}, {"member": "ZrO2 (P2_1/c)", "note": "It was also given starting structures that our other runs suggested, which other members may have lacked.", "r²SCAN": 4.92, "HSE06": 4.82, "rev-vdW-DF2": 4.74}, {"member": "HfZrO4 (Cmmm)", "r²SCAN": 4.71, "HSE06": 4.61, "rev-vdW-DF2": 4.62}, {"member": "La2O3 (P-3m1)", "r²SCAN": 2.21, "HSE06": 1.92, "rev-vdW-DF2": 2.26}, {"member": "HfZrO4 (P-1)", "note": "It was also given starting structures that our other runs suggested, which other members may have lacked.", "r²SCAN": 5.06, "HSE06": 4.96, "rev-vdW-DF2": 4.89}, {"member": "LiTaO3 (R3c)", "note": "It was also given starting structures that our other runs suggested, which other members may have lacked.", "r²SCAN": 4.65, "HSE06": 4.51, "rev-vdW-DF2": 4.63}, {"member": "LaAlO3 (R-3c)", "r²SCAN": 5.59, "HSE06": 5.26, "rev-vdW-DF2": 5.54}, {"member": "ZrO2 (Pca2_1)", "r²SCAN": 4.97, "HSE06": 4.8, "rev-vdW-DF2": 4.8}, {"member": "Sc2O3 (Ia-3)", "note": "The shift of VASP's values is 0.20 eV downwards.", "r²SCAN": 4.78, "HSE06": 4.64, "rev-vdW-DF2": 4.66}, {"member": "Dy2O3 (Ia-3)", "note": "The shift of VASP's values is 0.34 eV downwards.", "r²SCAN": 3.76, "rev-vdW-DF2": 3.79}, {"member": "HfZrO4 (P2_1)", "r²SCAN": 5.12, "HSE06": 4.96, "rev-vdW-DF2": 4.97}, {"member": "HfO2 (P2_1/c)", "note": "It was also given starting structures that our other runs suggested, which other members may have lacked.", "r²SCAN": 5.21, "HSE06": 5.1, "rev-vdW-DF2": 5.02}, {"member": "ZrO2 (P4_2/nmc)", "r²SCAN": 5.53, "HSE06": 5.17, "rev-vdW-DF2": 5.44}, {"member": "Y2O3 (Ia-3)", "r²SCAN": 3.92, "HSE06": 3.74, "rev-vdW-DF2": 3.92}, {"member": "HfO2 (Pca2_1)", "r²SCAN": 5.24, "HSE06": 5.11, "rev-vdW-DF2": 5.13}, {"member": "Y3Al5O12 (Ia-3d)", "r²SCAN": 5.32, "HSE06": 5.07, "rev-vdW-DF2": 5.29}, {"member": "ZrSiO4 (I4_1/amd)", "r²SCAN": 5.55, "HSE06": 5.34, "rev-vdW-DF2": 5.48}, {"member": "YOF (R-3m)", "r²SCAN": 4.71, "HSE06": 4.49, "rev-vdW-DF2": 4.72}, {"member": "Si2ON2 (Cmc2_1)", "r²SCAN": 4.15, "HSE06": 4.11, "rev-vdW-DF2": 3.96}, {"member": "MgO (Fm-3m)", "note": "It was also given starting structures that our other runs suggested, which other members may have lacked.", "HSE06": 5.24}, {"member": "HfSiO4 (I4_1/amd)", "r²SCAN": 5.72, "HSE06": 5.58, "rev-vdW-DF2": 5.72}, {"member": "MgAl2O4 (Fd-3m)", "r²SCAN": 5.37, "HSE06": 5.15, "rev-vdW-DF2": 5.39}, {"member": "SiO2 (P3_221)", "note": "It was also given starting structures that our other runs suggested, which other members may have lacked.", "r²SCAN": 4.21, "HSE06": 4.19, "rev-vdW-DF2": 4.03}, {"member": "Al2O3 (R-3c)", "r²SCAN": 7.03, "HSE06": 6.72, "rev-vdW-DF2": 7.02}, {"member": "BeO (P6_3mc)", "note": "It was also given starting structures that our other runs suggested, which other members may have lacked.", "r²SCAN": 6.64, "HSE06": 6.3, "rev-vdW-DF2": 6.57}], "agreement": {"margin": 0.1, "all methods": {"on_each_member's_sign": {"agree": 42, "disagree": 0}, "on_each_pair's_order": {"agree": 794, "disagree": 1, "too_close_to_tell": 63}}, "r²SCAN against rev-vdW-DF2": {"on_each_member's_sign": {"agree": 41, "disagree": 0}, "on_each_pair's_order": {"agree": 769, "disagree": 0, "too_close_to_tell": 51}, "mean_difference": 0.0434, "mean_absolute_difference_as_percent_of_the_mean_size": 2.0, "mean_absolute_difference_in_changes_between_members_as_percent_of_their_mean_size": 8.3}, "HSE06 against rev-vdW-DF2": {"on_each_member's_sign": {"agree": 39, "disagree": 0}, "on_each_pair's_order": {"agree": 685, "disagree": 1, "too_close_to_tell": 55}, "mean_difference": -0.14, "mean_absolute_difference_as_percent_of_the_mean_size": 3.9, "mean_absolute_difference_in_changes_between_members_as_percent_of_their_mean_size": 11.8}}}]}